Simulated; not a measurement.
{"series": "Guests put into the same voids of amorphous W₃₆Si₁₄N₅₀, in which only the guest changes", "guest": "Zr", "host": "amorphous W₃₆Si₁₄N₅₀", "what": "One extra Zr atom, put in turn into each cell's roomiest void and the roomiest that lies 4.5 Å or more from that, and the lowest way that was found out of the place in which it comes to rest. That can be the site of a host atom, which it has pushed away. These are single hops, often uphill or with neighbours moving too, and not a path across the film.", "method": "Plane-wave PAW DFT in our DFT code, in neutral cells at the host's own lattice, with a Gaussian smearing of 0.1 eV and no vibrational terms. r²SCAN relaxed the atoms to about 0.025 eV/Å, and ran climbing-image elastic bands to 0.06, at the one k-point (¼, ¼, ¼) and without the program's default test that a top has only one unstable direction. Its energies are single points with a search for lower electronic states, on a shifted 2×2×2 mesh, with a smooth cutoff centred on 510 eV, and are extrapolated to no smearing. PBEsol and RPBE have the same structures, scaled to the host's volume in that functional, with no relaxation or search of their own, so a very low barrier can come out negative. They start from r²SCAN's state, or for a foreign guest from V to Ni afresh, with a moment on it.", "search": "The learned potential PET-MAD-S 1.6 let the guest fall, up to six times, to any lower state that it found within 2 Å or behind a barrier under 0.3 eV. It then pulled it in up to 16 directions until it rested in a well 2 Å or more away, and relaxed up to six of those paths. r²SCAN ran up to four of the lowest. From r²SCAN's start, another learned potential then made bands to up to 32 points around the guest, and r²SCAN ran up to three of the lowest. Where r²SCAN met a lower start, both searches proposed again from there, for up to six rounds in all. r²SCAN's lowest band from the last start that moves the guest 1.8 Å or more is given, with any that ends in a well preferred. In 1 of the voids a like guest's result pointed to a much lower path or site, so its path, or its whole structure with this guest in its place, was tried too, with more rounds from any lower start. ", "definitions": "The solution energy is the cell's with the guest, less the host's and that of an atom of the guest's element. Where the host relaxed to a lower state once the guest was taken out, that state is the reference (host_settled_by_eV). The barrier is the path's top over its start, and the top over the element is the sum of those two. Any settling of the glass along the path counts in its top and end. Where the guest's resting place includes the chief moves of a still lower state, which the same cell reached once a guest was taken out in another run, that one is the reference (host_settled_in_another_run_by_eV). An element's reference is its crystal, relaxed in each functional: hexagonal close-packed Zr. A rate is (kT/h) exp(−barrier/kT), with that prefactor assumed, for a guest that is already at the start. It ignores the hop back, and so is no rate of diffusion. Neighbours lie within 0.45 Å of the sum of the two covalent radii. Charges and volumes are Bader's, and are null where the program warned of unstable basins at or beside the guest, and for Be, whose charges proved erratic. Moments are Hirshfeld's, and in a host that is otherwise no magnet a small one on the cell alone may be an artefact. atoms_near lists those within 3.6 Å of the guest, by their x, y and z from it in Å. band is at the one k-point, and gives each image's distance of the guest from its start in Å, and its energy in eV. Of the other bands, an unfinished one was usually stopped as too high, so its top is no saddle, and one to no well ends under 0.05 eV below its top. band's_warnings are the program's own codes. estimated_change_at_a_relaxed_volume_eV comes from the pressures and the bulk modulus, and isn't included in any value.", "lab_check": "This missed its check. It rests on three loose measurements of Cu's activation energy, with a mark of 25% on average. The last probably includes the energy of solution, and our mean top over the element is 58% under it. We found no value that we could use for amorphous Ta–N, Ta–Si–N, Ti–Si–N, W–N or a carbide. In 32 scored cases in metallic glasses the same barrier was on average 53% off, and too low in all. So these single hops' barriers and rates shouldn't be taken for those of long-range diffusion. No solution energy was checked.", "known_errors": "Sites differ, so in nitrides and carbides a case's mean solution energy has a standard error of about 0.24 eV (34% of its typical size), and its mean barrier one of 0.23 eV (18%). In other hosts those are 0.16 eV (26%) and 0.18 eV (16%). A missed path leaves a barrier too high, and a missed site leaves a solution energy too high and usually its barrier too low. A settling of the glass that no run exposed counts as binding, and leaves a solution energy too low. The later rounds of the search lowered the first round's top by over 0.1 eV in 161 of 791 voids. In 5% of hops the motion across the top is chiefly the host's, so the barrier of the guest's own step may differ. In 15 cases, a search twice as hard from another seed moved 90 solution energies by a mean of 0.24 eV (31% of their mean size): 22 down and 14 up by over 0.1 eV, and at worst by 2.0. It moved 88 barriers by a mean of 0.29 eV (22% of their mean size): 22 down and 24 up by over 0.1 eV, and at worst by 2.5. It moved those 15 cases' mean barriers by a mean of 0.16 eV (12% of their mean size). Going from the one k-point to the mesh moved 1309 barriers of voids and vacancies by a mean of 0.05 eV (5% of their mean size), and a 3×3×3 mesh then moved 16 voids' barriers by a mean of 0.02 eV (1% of their mean size). VASP's r²SCAN, on the same structures, differed from 23 barriers by a mean of 0.005 eV (0.5% of their mean size). The test of a top's order left 13 voids' barriers unchanged, 12 of them in metallic glasses. Three more, in trial cells of nitrides, gave no comparison, as the repeat found a lower start. No larger cell was tried.", "the_host": {"cells": "3 periodic cells with no surface, chosen from four or five for a low energy and no strong Bragg peak, though so small a cell can be partly ordered or demixed. Learned potentials quenched them from the melt (NEP89, under 1 GPa, at about 100 K/ps; PET-MAD-S 1.6 at about 200 K/ps), with springs to keep hot anions from pairing. The learned PET-MAD-S 1.6 annealed each briefly and kept whichever of 410 or more local disturbances, swaps of unlike atoms among them, lowered it, and r²SCAN relaxed it to about zero stress. Such a glass can still settle further, and a deposited film can be more porous, less pure or crystalline.", "atoms_in_a_cell": {"N": 56, "Si": 16, "W": 40}, "in_r²SCAN_without_spin": {"density_g_cm3": 10.64, "one_cell's_rough_bulk_modulus_GPa": 210, "states_at_the_Fermi_level_per_eV_and_atom": 0.23}}, "over_the_voids": {"solution_energy_eV": {"count": 6, "r²SCAN's_range": [-4.19, -1.14], "r²SCAN's_standard_error": 0.5, "methods'_agreement_beyond_0.05_eV": {"on_each_member's_sign": {"agree": 6, "disagree": 0}, "on_each_pair's_order": {"agree": 14, "disagree": 1}}}, "barrier_eV": {"count": 6, "r²SCAN's_range": [0.41], "r²SCAN's_standard_error": 0.49, "methods'_agreement_beyond_0.05_eV": {"on_each_member's_sign": {"agree": 6, "disagree": 0}, "on_each_pair's_order": {"agree": 15, "disagree": 0}}}, "top_over_the_element_eV": {"count": 6, "r²SCAN's_range": [-2.95, 0.79], "r²SCAN's_standard_error": 0.53, "methods'_agreement_beyond_0.05_eV": {"on_each_member's_sign": {"agree": 4, "disagree": 1, "too_close_to_tell": 1}, "on_each_pair's_order": {"agree": 14, "disagree": 0, "too_close_to_tell": 1}}}}, "voids": [{"cell": 1, "solution_energy_eV": {"r²SCAN": -1.48, "PBEsol": -1.19, "RPBE": -0.8}, "barrier_eV": {"r²SCAN": 0.41, "PBEsol": 0.44, "RPBE": 0.32}, "top_over_the_element_eV": {"r²SCAN": -1.07, "PBEsol": -0.74, "RPBE": -0.49}, "end_over_start_eV": {"r²SCAN": -1.31, "PBEsol": -1.44, "RPBE": -1.31}, "log10_of_the_hop's_rate_per_s": {"100 °C": {"r²SCAN": 7.3, "PBEsol": 6.9, "RPBE": 8.6, "spread": 1.7}, "400 °C": {"r²SCAN": 10.0, "PBEsol": 9.8, "RPBE": 10.8, "spread": 1.0}}, "in_r²SCAN": {"start's_distance_from_the_void_Å": 0.7, "at_the_start": {"neighbours": {"N": {"count": 5, "shortest_Å": 1.97, "mean_Å": 2.33}, "Si": {"count": 2, "shortest_Å": 2.94, "mean_Å": 3.12}, "W": {"count": 5, "shortest_Å": 3.09, "mean_Å": 3.46}}, "charge_e": 2.26, "volume_Å³": 14.1, "moment_μB": 0.0, "atoms_near": "N -0.43 0.93 -1.68; N -0.80 1.67 0.95; N -1.04 -1.90 -0.44; N 2.44 -0.26 1.11; N 1.62 -1.83 -1.18; Si 0.03 -2.40 -1.70; W -1.10 2.72 -0.97; N 2.41 0.79 -2.06; Si 1.90 -0.79 -2.58; N 0.17 -1.30 -3.05; W 2.79 -1.89 0.34; W 0.71 3.24 0.94; N -1.52 0.18 3.12; N 2.52 2.29 0.67; N 1.02 0.57 3.35"}, "host_atoms_displaced_over_1_Å_at_the_start": {"N": 1}, "rise_in_the_cell's_pressure_on_insertion_GPa": 0.39, "estimated_change_at_a_relaxed_volume_eV": {"solution_energy": 0.0, "barrier": -0.03}, "at_the_top": {"neighbours": {"N": {"count": 3, "shortest_Å": 1.92, "mean_Å": 2.05}, "Si": {"count": 1, "shortest_Å": 3.0, "mean_Å": 3.0}, "W": {"count": 6, "shortest_Å": 2.94, "mean_Å": 3.6}}, "charge_e": 2.19, "volume_Å³": 16.2, "moment_μB": 0.0, "cell's_moment_μB": 0.2}, "moving_most_across_the_top": "the guest", "at_the_end": {"neighbours": {"N": {"count": 5, "shortest_Å": 2.08, "mean_Å": 2.24}, "W": {"count": 6, "shortest_Å": 2.88, "mean_Å": 3.36}}, "charge_e": 2.26, "volume_Å³": 13.4, "moment_μB": 0.0, "cell's_moment_μB": 0.2}, "jump_Å": 2.03, "neighbours_left_behind": 8, "other_atoms_that_moved_over_1_Å": [], "band": [[0.0, 0.0], [0.1, 0.02], [0.3, 0.09], [0.6, 0.26], [0.8, 0.39], [1.1, 0.09], [1.4, -0.34], [1.6, -0.83], [1.8, -1.1], [1.9, -1.25], [2.0, -1.36]], "other_bands'_tops_eV": ["0.39", "2.35 (unfinished)", "3.05 (unfinished)"], "moved_with_spin": false, "rise_in_the_cell's_pressure_from_start_to_top_GPa": 0.95}}, {"cell": 1, "doubts": ["Some of these results are doubtful; see the notes after them."], "solution_energy_eV": {"r²SCAN": -1.14, "PBEsol": -1.36, "RPBE": -0.63}, "barrier_eV": {"r²SCAN": 1.93, "PBEsol": 1.85, "RPBE": 1.63}, "top_over_the_element_eV": {"r²SCAN": 0.79, "PBEsol": 0.48, "RPBE": 1.0}, "end_over_start_eV": {"r²SCAN": -0.09, "PBEsol": -0.07, "RPBE": -0.15}, "log10_of_the_hop's_rate_per_s": {"100 °C": {"r²SCAN": -13.2, "PBEsol": -12.0, "RPBE": -9.2, "spread": 4.0}, "400 °C": {"r²SCAN": -1.3, "PBEsol": -0.7, "RPBE": 0.9, "spread": 2.2}}, "in_r²SCAN": {"start's_distance_from_the_void_Å": 0.2, "at_the_start": {"neighbours": {"N": {"count": 5, "shortest_Å": 2.04, "mean_Å": 2.25}, "Si": {"count": 3, "shortest_Å": 2.95, "mean_Å": 3.06}, "W": {"count": 4, "shortest_Å": 2.84, "mean_Å": 3.07}}, "charge_e": 2.0, "volume_Å³": 12.2, "moment_μB": 0.0}, "host_atoms_displaced_over_1_Å_at_the_start": {}, "rise_in_the_cell's_pressure_on_insertion_GPa": 1.09, "estimated_change_at_a_relaxed_volume_eV": {"solution_energy": -0.02, "barrier": -0.05}, "at_the_top": {"neighbours": {"N": {"count": 4, "shortest_Å": 2.14, "mean_Å": 2.18}, "Si": {"count": 5, "shortest_Å": 2.67, "mean_Å": 3.0}, "W": {"count": 2, "shortest_Å": 2.72, "mean_Å": 3.26}}, "charge_e": 2.08, "volume_Å³": 13.0, "moment_μB": 0.0}, "moving_most_across_the_top": "the guest", "at_the_end": {"neighbours": {"N": {"count": 5, "shortest_Å": 2.1, "mean_Å": 2.3}, "Si": {"count": 2, "shortest_Å": 2.79, "mean_Å": 2.97}, "W": {"count": 7, "shortest_Å": 2.92, "mean_Å": 3.21}}, "charge_e": 1.97, "volume_Å³": 12.5, "moment_μB": 0.0}, "jump_Å": 4.21, "neighbours_left_behind": 11, "other_atoms_that_moved_over_1_Å": ["Si 1.4"], "band": [[0.0, 0.0], [0.6, 0.46], [1.0, 0.58], [1.9, 1.91], [2.8, 0.61], [3.2, 0.14], [3.3, 0.35], [3.4, -0.82], [3.9, -0.13], [4.2, 0.08], [4.2, 0.02]], "band's_warnings": ["neb_end_point"], "other_bands'_tops_eV": ["1.91", "2.02", "2.36 (unfinished)", "2.62 (unfinished)"], "moved_with_spin": false, "rise_in_the_cell's_pressure_from_start_to_top_GPa": 0.83}, "notes_on_the_results": {"doubts": ["Between its ends the band dips 0.8 eV below both, so the barrier isn't that of leaving the lowest state on the way."]}}, {"cell": 2, "solution_energy_eV": {"r²SCAN": -2.24, "PBEsol": -2.25, "RPBE": -1.56}, "barrier_eV": {"r²SCAN": 0.95, "PBEsol": 0.94, "RPBE": 0.9}, "top_over_the_element_eV": {"r²SCAN": -1.29, "PBEsol": -1.31, "RPBE": -0.67}, "end_over_start_eV": {"r²SCAN": -0.63, "PBEsol": -0.66, "RPBE": -0.63}, "log10_of_the_hop's_rate_per_s": {"100 °C": {"r²SCAN": 0.0, "PBEsol": 0.2, "RPBE": 0.8, "spread": 0.8}, "400 °C": {"r²SCAN": 6.0, "PBEsol": 6.1, "RPBE": 6.4, "spread": 0.4}}, "host_settled_by_eV": {"r²SCAN": 0.07}, "in_r²SCAN": {"start's_distance_from_the_void_Å": 0.5, "at_the_start": {"neighbours": {"N": {"count": 6, "shortest_Å": 2.21, "mean_Å": 2.36}, "Si": {"count": 3, "shortest_Å": 2.84, "mean_Å": 2.87}, "W": {"count": 4, "shortest_Å": 2.72, "mean_Å": 3.28}}, "charge_e": null, "moment_μB": 0.0}, "host_atoms_displaced_over_1_Å_at_the_start": {}, "rise_in_the_cell's_pressure_on_insertion_GPa": 0.59, "estimated_change_at_a_relaxed_volume_eV": {"solution_energy": -0.02, "barrier": 0.01}, "at_the_top": {"neighbours": {"N": {"count": 5, "shortest_Å": 2.19, "mean_Å": 2.36}, "Si": {"count": 2, "shortest_Å": 3.04, "mean_Å": 3.11}, "W": {"count": 5, "shortest_Å": 2.92, "mean_Å": 3.21}}, "charge_e": 1.99, "volume_Å³": 13.6, "moment_μB": 0.0, "cell's_moment_μB": 0.6}, "moving_most_across_the_top": "the guest", "at_the_end": {"neighbours": {"N": {"count": 5, "shortest_Å": 2.17, "mean_Å": 2.28}, "Si": {"count": 2, "shortest_Å": 2.88, "mean_Å": 2.89}, "W": {"count": 7, "shortest_Å": 2.89, "mean_Å": 3.23}}, "charge_e": 1.99, "volume_Å³": 13.6, "moment_μB": 0.0, "cell's_moment_μB": 0.3}, "jump_Å": 2.49, "neighbours_left_behind": 8, "other_atoms_that_moved_over_1_Å": [], "band": [[0.0, 0.0], [0.7, 0.59], [1.1, 0.91], [1.4, 0.44], [1.7, 0.17], [1.7, 0.24], [1.7, -0.08], [1.9, 0.06], [2.1, -0.6], [2.3, -0.41], [2.5, -0.69]], "other_bands'_tops_eV": ["0.99", "0.99", "1.35 (unfinished)", "2.26 (unfinished)"], "moved_with_spin": false, "rise_in_the_cell's_pressure_from_start_to_top_GPa": -0.46}}, {"cell": 2, "solution_energy_eV": {"r²SCAN": -3.02, "PBEsol": -3.32, "RPBE": -2.6}, "barrier_eV": {"r²SCAN": 2.75, "PBEsol": 2.56, "RPBE": 2.65}, "end_over_start_eV": {"PBEsol": 1.36, "RPBE": 1.49}, "log10_of_the_hop's_rate_per_s": {"100 °C": {"r²SCAN": -24.3, "PBEsol": -21.7, "RPBE": -22.9, "spread": 2.6}, "400 °C": {"r²SCAN": -7.5, "PBEsol": -6.1, "RPBE": -6.7, "spread": 1.4}}, "in_r²SCAN": {"start's_distance_from_the_void_Å": 1.2, "at_the_start": {"neighbours": {"N": {"count": 5, "shortest_Å": 2.15, "mean_Å": 2.25}, "Si": {"count": 1, "shortest_Å": 2.68, "mean_Å": 2.68}, "W": {"count": 8, "shortest_Å": 3.0, "mean_Å": 3.2}}, "charge_e": null, "moment_μB": 0.0, "cell's_moment_μB": 0.3}, "host_atoms_displaced_over_1_Å_at_the_start": {}, "rise_in_the_cell's_pressure_on_insertion_GPa": 1.38, "estimated_change_at_a_relaxed_volume_eV": {"solution_energy": -0.03, "barrier": 0.02}, "at_the_top": {"neighbours": {"N": {"count": 6, "shortest_Å": 1.98, "mean_Å": 2.34}, "W": {"count": 6, "shortest_Å": 2.82, "mean_Å": 3.06}}, "charge_e": 2.02, "volume_Å³": 11.8, "moment_μB": 0.0, "atoms_near": "N 1.11 1.36 -0.94; N 0.10 -0.10 2.16; N 0.05 -2.23 0.48; N -1.74 -0.71 -1.37; N 2.22 -1.02 -0.33; N -2.42 0.17 1.39; W -1.56 -1.69 1.64; W -0.90 1.75 2.02; W -0.84 -2.44 -1.30; W 2.00 -0.03 -2.14; N 0.78 -1.83 -2.32; W 0.29 3.06 -0.47; N -1.44 2.78 0.39; Si 1.73 -2.71 0.97"}, "moving_most_across_the_top": "the guest", "at_the_end": {"neighbours": {"N": {"count": 5, "shortest_Å": 2.16, "mean_Å": 2.23}, "Si": {"count": 1, "shortest_Å": 2.96, "mean_Å": 2.96}, "W": {"count": 8, "shortest_Å": 2.99, "mean_Å": 3.21}}, "charge_e": 2.03, "volume_Å³": 12.2, "moment_μB": 0.0}, "jump_Å": 3.65, "neighbours_left_behind": 9, "other_atoms_that_moved_over_1_Å": ["W 1.7", "W 1.3"], "band": [[0.0, 0.0], [0.1, 0.47], [0.6, 0.82], [1.0, 1.45], [1.1, 2.41], [1.7, 2.24], [1.9, 2.1], [2.0, 2.18], [2.4, 2.55], [3.5, 1.65], [3.6, 1.26]], "other_bands'_tops_eV": ["3.10 (unfinished)", "3.12 (unfinished)", "3.52 (unfinished)"], "moved_with_spin": false, "rise_in_the_cell's_pressure_from_start_to_top_GPa": -0.62}}, {"cell": 3, "solution_energy_eV": {"r²SCAN": -4.19, "PBEsol": -4.23, "RPBE": -3.32}, "barrier_eV": {"r²SCAN": 1.23, "PBEsol": 1.43, "RPBE": 1.12}, "top_over_the_element_eV": {"r²SCAN": -2.95, "PBEsol": -2.8, "RPBE": -2.2}, "end_over_start_eV": {"r²SCAN": 1.14, "PBEsol": 1.37, "RPBE": 1.06}, "log10_of_the_hop's_rate_per_s": {"100 °C": {"r²SCAN": -3.7, "PBEsol": -6.5, "RPBE": -2.3, "spread": 4.2}, "400 °C": {"r²SCAN": 3.9, "PBEsol": 2.4, "RPBE": 4.7, "spread": 2.3}}, "host_settled_in_another_run_by_eV": {"r²SCAN": 0.28}, "in_r²SCAN": {"start's_distance_from_the_void_Å": 0.4, "at_the_start": {"neighbours": {"N": {"count": 5, "shortest_Å": 2.11, "mean_Å": 2.24}, "Si": {"count": 1, "shortest_Å": 3.13, "mean_Å": 3.13}, "W": {"count": 8, "shortest_Å": 3.1, "mean_Å": 3.41}}, "charge_e": 2.25, "volume_Å³": 12.6, "moment_μB": 0.0, "atoms_near": "N -1.51 -0.17 1.46; N -1.30 0.42 -1.62; N -0.51 -2.03 -0.59; N 2.22 -0.24 0.44; N -0.31 2.49 -0.27; W 0.00 -2.88 1.13; Si 2.78 1.38 0.46; W -1.75 -1.62 -2.18; W -3.07 -1.00 0.38; N 1.83 2.40 1.46; W -0.89 2.37 -2.29; W -0.17 2.96 1.73; W -1.09 0.91 3.19; N 2.52 2.19 -1.03; N 1.01 1.06 -3.19; N 2.29 -1.25 -2.38"}, "host_atoms_displaced_over_1_Å_at_the_start": {}, "rise_in_the_cell's_pressure_on_insertion_GPa": -0.39, "estimated_change_at_a_relaxed_volume_eV": {"solution_energy": 0.0, "barrier": 0.0}, "at_the_top": {"neighbours": {"N": {"count": 6, "shortest_Å": 2.14, "mean_Å": 2.33}, "Si": {"count": 1, "shortest_Å": 3.03, "mean_Å": 3.03}, "W": {"count": 7, "shortest_Å": 3.2, "mean_Å": 3.41}}, "charge_e": 2.33, "volume_Å³": 12.3, "moment_μB": 0.0}, "moving_most_across_the_top": "N, 2.2 Å from the guest", "at_the_end": {"neighbours": {"N": {"count": 5, "shortest_Å": 2.12, "mean_Å": 2.29}, "Si": {"count": 1, "shortest_Å": 3.09, "mean_Å": 3.09}, "W": {"count": 7, "shortest_Å": 3.08, "mean_Å": 3.36}}, "charge_e": 2.23, "volume_Å³": 12.9, "moment_μB": 0.0}, "jump_Å": 1.97, "neighbours_left_behind": 6, "other_atoms_that_moved_over_1_Å": [], "band": [[0.0, 0.0], [0.2, 0.14], [0.4, 0.38], [0.9, 0.55], [1.2, 0.28], [1.3, 0.26], [1.4, 0.72], [1.5, 1.17], [1.6, 1.25], [2.0, 1.16]], "other_bands'_tops_eV": ["3.11", "3.05 (to no well)"], "moved_with_spin": false, "rise_in_the_cell's_pressure_from_start_to_top_GPa": 0.38}}, {"cell": 3, "solution_energy_eV": {"r²SCAN": -3.69, "PBEsol": -3.53, "RPBE": -3.05}, "log10_of_the_hop's_rate_per_s": {"100 °C": {"r²SCAN": -36.1, "PBEsol": -34.9, "RPBE": -30.0, "spread": 6.1}, "400 °C": {"r²SCAN": -14.0, "PBEsol": -13.3, "RPBE": -10.6, "spread": 3.4}}, "host_settled_in_another_run_by_eV": {"r²SCAN": 0.83}, "in_r²SCAN": {"start's_distance_from_the_void_Å": 3.0, "at_the_start": {"neighbours": {"N": {"count": 5, "shortest_Å": 2.06, "mean_Å": 2.2}, "Si": {"count": 2, "shortest_Å": 2.86, "mean_Å": 2.87}, "W": {"count": 7, "shortest_Å": 2.84, "mean_Å": 3.34}}, "charge_e": 2.22, "volume_Å³": 11.4, "moment_μB": 0.0, "atoms_near": "N 1.75 0.23 1.07; N 0.65 0.02 -2.01; N -0.62 -2.08 -0.44; N -1.14 1.95 -0.12; N -0.37 -0.97 2.14; W -1.29 -0.95 -2.35; W -2.76 0.67 -0.20; Si 1.19 -0.35 2.58; Si -1.88 -0.17 2.18; W -2.71 -1.87 -0.08; W 0.24 3.36 -0.03; Si 0.32 -3.11 -1.43; N 2.82 1.76 -0.86; N -1.47 1.43 2.80; W -0.93 -3.00 1.67"}, "host_atoms_displaced_over_1_Å_at_the_start": {"W": 3}, "rise_in_the_cell's_pressure_on_insertion_GPa": 0.21, "estimated_change_at_a_relaxed_volume_eV": {"solution_energy": -0.01, "barrier": -0.17}, "at_the_top": {"neighbours": {"N": {"count": 6, "shortest_Å": 2.12, "mean_Å": 2.28}, "Si": {"count": 2, "shortest_Å": 2.6, "mean_Å": 2.65}, "W": {"count": 7, "shortest_Å": 2.94, "mean_Å": 3.3}}, "charge_e": 2.17, "volume_Å³": 11.2, "moment_μB": 0.0, "cell's_moment_μB": 0.6}, "moving_most_across_the_top": "N, 2.1 Å from the guest", "at_the_end": {"neighbours": {"N": {"count": 6, "shortest_Å": 2.13, "mean_Å": 2.29}, "Si": {"count": 2, "shortest_Å": 2.62, "mean_Å": 2.66}, "W": {"count": 7, "shortest_Å": 2.99, "mean_Å": 3.29}}, "charge_e": 2.16, "volume_Å³": 11.3, "moment_μB": 0.0}, "jump_Å": 2.49, "neighbours_left_behind": 6, "other_atoms_that_moved_over_1_Å": ["N 1.2", "W 1.1"], "band": [[0.0, 0.0], [0.2, 0.24], [0.6, 1.25], [1.1, 2.61], [1.6, 2.88], [1.8, 2.9], [1.9, 2.82], [1.9, 3.02], [2.1, 3.32], [2.3, 3.59], [2.5, 3.46]], "other_bands'_tops_eV": ["4.84", "5.28 (unfinished)", "5.61 (unfinished)"], "moved_with_spin": false, "rise_in_the_cell's_pressure_from_start_to_top_GPa": 2.06}}], "run_times": ["a search for paths on the learned potential PET-MAD-S 1.6 (113 atoms): 3,016 s on 16 vCPUs (AMD EPYC).", "r²SCAN relaxations and elastic bands in our DFT code, for a guest in a void, 18 runs (113 atoms): 27 to 153 s each on one H100.", "searches for saddles and their ends with a learned potential, and not DFT, 8 runs (113 atoms): 15 to 82 s each on one shared H100.", "searches for lower electronic states, and single points in r²SCAN, PBEsol and RPBE, in our DFT code, 9 runs (112 to 113 atoms): 31 to 137 s each on one H100.", "a search for paths on the learned potential PET-MAD-S 1.6, 3 runs (113 atoms): 1,457 to 1,980 s each on 4 vCPUs (AMD EPYC).", "r²SCAN relaxation of an element's crystal in our DFT code (2 atoms): 12 s on 8 vCPUs (AMD EPYC).", "PBEsol relaxation of an element's crystal in our DFT code (2 atoms): 8 s on 8 vCPUs (AMD EPYC).", "RPBE relaxation of an element's crystal in our DFT code (2 atoms): 9 s on 8 vCPUs (AMD EPYC).", "searches for lower electronic states, and single points in r²SCAN, PBEsol and RPBE, in our DFT code, 2 runs (112 atoms): 36 to 47 s each on one H200."]}